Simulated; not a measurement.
{"formula": "C12H14CuN4O4", "space_group": "P2_1", "property": "relaxed structure and formation energy", "method": {"name": "r²SCAN+rVV10", "program": "dft", "known_error": "On molecular and organic crystals with hydrogen in our tests, none with a Hubbard U, it put 14 formation energies 0.1 eV per atom below their measured enthalpies, and made volumes 5% too small, on average. Its competing phases and elements may have used any of our builds. Put on one zero, their energies agreed within 0.13 meV per atom in nine of ten, but about one magnetic run in fifty ended in another state."}, "notes": ["The hull is built from a list of measured and predicted phases of these elements, in the same method. Most of those were relaxed by a learned potential and then loosely by DFT, which in a few left the potential's cell as it was.", "In our tests the cohesive energies of 22 transition metals missed by 0.4 eV per atom on average, and a compound carries its elements' errors in proportion.", "The formation energy leaves out zero-point energy, which matters with so much hydrogen.", "An organic compound can lie far above the hull and still keep, since its bonds change only over high barriers.", "The groups are judged by their atoms' distances, and leave out bonds to metals.", "A label such as C1 counts that element's sites, in the structure's order.", "The formation energy is relative to fcc Cu, graphite, O₂ molecules, N₂ molecules and H₂ molecules.", "Our list of phases has no other structure of this formula, so none was compared.", "r²SCAN binds monovalent Cu in oxides too weakly against divalent Cu and the metal, by about 0.1 eV for each Cu atom in our test against measurement. So it makes Cu₂O unstable against CuO and Cu, though the real one is stable.", "Without a U, the gap in r²SCAN+rVV10 of a compound with moments on an open d shell can be several times too narrow.", "r²SCAN+rVV10 can choose the wrong magnetic order, or give one to a crystal that really has none."], "caution": "Some of these results are doubtful; see the notes after them.", "structure": {"cell": {"a": 7.416, "b": 9.411, "c": 9.482, "beta": 89.95}, "sites": [["Cu", "2a", 0.2348, 0.0023, 0.2477], ["C", "2a", 0.0009, 0.1918, 0.7074], ["C", "2a", 0.098, 0.6798, 0.7937], ["C", "2a", 0.0882, 0.497, 0.9336], ["C", "2a", 0.1801, 0.0732, 0.5188], ["C", "2a", 0.191, 0.158, 0.656], ["C", "2a", 0.2442, 0.5671, 0.9617], ["C", "2a", 0.2708, 0.4046, 0.5657], ["C", "2a", 0.329, 0.9117, 0.9799], ["C", "2a", 0.3902, 0.7913, 0.8795], ["C", "2a", 0.414, 0.4927, 0.5878], ["C", "2a", 0.4534, 0.841, 0.7361], ["C", "2a", 0.4615, 0.3035, 0.7122], ["O", "2a", 0.1276, 0.9485, 0.5275], ["O", "2a", 0.2595, 0.8654, 0.0942], ["O", "2a", 0.223, 0.1368, 0.4045], ["O", "2a", 0.3567, 0.0376, 0.95], ["N", "2a", 0.0026, 0.0679, 0.1716], ["N", "2a", 0.2497, 0.6817, 0.8726], ["N", "2a", 0.3033, 0.2851, 0.6448], ["N", "2a", 0.4675, 0.929, 0.3198], ["H", "2a", 0.005, 0.2371, 0.8128], ["H", "2a", 0.067, 0.7568, 0.7127], ["H", "2a", 0.067, 0.7656, 0.364], ["H", "2a", 0.0762, 0.5932, 0.2875], ["H", "2a", 0.0356, 0.4017, 0.9806], ["H", "2a", 0.1497, 0.4161, 0.5041], ["H", "2a", 0.2572, 0.0907, 0.734], ["H", "2a", 0.3416, 0.8697, 0.6674], ["H", "2a", 0.3524, 0.5475, 0.0347], ["H", "2a", 0.4391, 0.5965, 0.5443], ["H", "2a", 0.5344, 0.7598, 0.6847], ["H", "2a", 0.5023, 0.7397, 0.9348], ["H", "2a", 0.4826, 0.7265, 0.2161], ["H", "2a", 0.4615, 0.4345, 0.2507]], "relaxed_in": "r²SCAN+rVV10", "before_relaxation": {"source": "a measured one from the Crystallography Open Database", "space_group": "P2_1", "cell": {"a": 7.657, "b": 10.024, "c": 9.245, "beta": 92.73}, "sites": [["Cu", "2a", 0.2404, 0, 0.2447], ["C", "2a", 0.0191, 0.2023, 0.6961], ["C", "2a", 0.0776, 0.6749, 0.8027], ["C", "2a", 0.0926, 0.5022, 0.9377], ["C", "2a", 0.1896, 0.086, 0.5091], ["C", "2a", 0.2015, 0.1673, 0.6491], ["C", "2a", 0.2414, 0.5701, 0.9641], ["C", "2a", 0.2728, 0.4024, 0.5596], ["C", "2a", 0.3167, 0.9008, 0.9814], ["C", "2a", 0.3646, 0.7853, 0.8787], ["C", "2a", 0.4117, 0.4836, 0.5827], ["C", "2a", 0.4148, 0.8274, 0.7344], ["C", "2a", 0.4669, 0.3065, 0.706], ["O", "2a", 0.1219, 0.9762, 0.5145], ["O", "2a", 0.2437, 0.8617, 0.0941], ["O", "2a", 0.25, 0.1373, 0.3955], ["O", "2a", 0.363, 0.0165, 0.9558], ["N", "2a", 0.0122, 0.0658, 0.1645], ["N", "2a", 0.2306, 0.6795, 0.8779], ["N", "2a", 0.3097, 0.2889, 0.6382], ["N", "2a", 0.4668, 0.9247, 0.325], ["H", "2a", 0.0283, 0.2532, 0.7841], ["H", "2a", 0.0388, 0.7392, 0.7362], ["H", "2a", 0.0408, 0.7539, 0.3783], ["H", "2a", 0.0451, 0.6218, 0.2879], ["H", "2a", 0.0644, 0.4226, 0.9828], ["H", "2a", 0.1725, 0.4197, 0.502], ["H", "2a", 0.2567, 0.1106, 0.7246], ["H", "2a", 0.3197, 0.8751, 0.6869], ["H", "2a", 0.3334, 0.5469, 0.0285], ["H", "2a", 0.4231, 0.5677, 0.5418], ["H", "2a", 0.4421, 0.7503, 0.6782], ["H", "2a", 0.47, 0.7447, 0.924], ["H", "2a", 0.4779, 0.744, 0.2331], ["H", "2a", 0.4845, 0.3844, 0.2562]]}}, "values": {"formation_energy_eV_per_atom": -0.276, "energy_above_hull_meV_per_atom": 204, "cohesive_energy_eV_per_atom": 4.85, "band_gap_eV": 1.84, "gap_is_direct": false, "least_direct_gap_eV": 2.43, "density_g_per_cm3": 1.72, "volume_Å3_per_atom": 9.45, "magnetic_order": "ferromagnetic", "kind_of_order_is_decided_in_this_method": false, "net_moment_μB_per_formula_unit": 1.0, "covalent_groups_of_non_metals_per_formula_unit": {"C6H7N2O2": 2}, "dimensions_of_bonding": 2, "is_polar": true, "nearest_neighbours_Å": {"C–H": 1.07, "C–O": 1.24, "C–N": 1.33, "Cu–O": 1.95}, "neighbours": {"Cu": "2 O at 1.95 Å and 2 N at 1.97 and 1.98 Å [CuO₂N₂ square]", "C1 and C11": "3 H at 1.09 Å and 1 C at 1.51 to 1.52 Å", "C2 and C12": "1 H at 1.08 Å and 2 N at 1.33 to 1.35 Å (N–C–N 110 to 111°)", "C3, C6, C7 and C10": "1 H at 1.07 to 1.08 Å, 1 C at 1.36 Å and 1 N at 1.37 to 1.38 Å (C–C–N 106 to 109°)", "C4 and C8": "2 O at 1.24 to 1.28 Å (125 to 126° apart) and 1 C at 1.53 to 1.55 Å", "C5 and C9": "1 H at 1.09 to 1.10 Å, 1 N at 1.46 to 1.47 Å and 2 C at 1.51 to 1.55 Å", "O1 and O4": "1 C at 1.24 Å", "O2 and O3": "1 C at 1.28 Å and 1 Cu at 1.95 Å (C–O–Cu 111 to 116°)", "N1 and N4": "2 C at 1.33 to 1.38 Å (106 to 107° apart) and 1 Cu at 1.97 to 1.98 Å", "N2 and N3": "3 C at 1.35 to 1.47 Å", "H1, H2, H3, H4, H5, H6, H7, H8, H9, H10, H11, H12, H13 and H14": "1 C at 1.07 to 1.10 Å"}, "lowest_mixture_of_other_formulas": [{"formula": "NH4CH2O2N", "space_group": "Ibam", "share_of_atoms": 0.471, "formation_energy_eV_per_atom": -0.731, "structure_is_from": "the Materials Project"}, {"formula": "C", "share_of_atoms": 0.3}, {"formula": "NH3·H2O", "space_group": "Pbca", "share_of_atoms": 0.2, "formation_energy_eV_per_atom": -0.675}, {"formula": "Cu", "share_of_atoms": 0.029}], "energy_above_that_mixture_meV_per_atom": 204}, "measured": ["Measured at an unlisted temperature: a = 7.657 Å, b = 10.024 Å, c = 9.245 Å and β = 92.73° (Zhang et al., Crystal Growth & Design, 2010; COD 4510984). The relaxed volume is 6.6% smaller. In the measured cell, the relaxed fractional coordinates put the farthest atom 0.71 Å from its measured place."], "notes_on_the_results": {"notes": ["DFT reaches this structure both by itself and after a learned potential has taken the relaxation's first steps. No distortion of lower symmetry was looked for, except any that an order of spins or orbitals brings, so the crystal may be unstable against one.", "Its volume ends 7% smaller and its cell's b ends 6% shorter than in the measured structure from which it began. The calculation leaves out thermal and zero-point expansion.", "The strongest bonds, judged by their lengths, form layers, and the shortest contact between those is O–H at 2.10 Å. Between atoms other than H it is C–O at 3.09 Å.", "The magnetic order is undecided, since the lowest states are too close to rank with confidence. The spins lie 7.4 Å or more apart and hardly couple, so they would be paramagnetic at all but the lowest temperatures.", "The band gap runs from the top of the valence bands at the zone-boundary point k = (0.5, 0, 0) in the majority spin to the bottom of the conduction bands at the zone-boundary point k = (0.5, 0, 0.5) in the other. The least direct gap within one spin lies at Γ. Here k is in the reciprocal axes of the conventional cell."]}, "run_times": {"relaxation_and_ground_state": ["The learned potential PET-MAD, first guess at the structure, which DFT may not use (70 atoms): 49 s on 4 vCPUs (AMD EPYC).", "r²SCAN+rVV10 single point, 17 runs: from 8 s (70 atoms, 12 k-points, light settings) to 33 s (70 atoms, 16 k-points, spin-polarised) on 16 vCPUs (AMD EPYC), summing to 6.2 min.", "r²SCAN+rVV10 relaxation, 4 runs (70 atoms, spin-polarised): from 60 s (12 k-points, 11 steps) to 3.1 min (60 k-points, 2 steps) on 16 vCPUs, summing to 7.0 min.", "r²SCAN+rVV10 single point with band energies, 3 runs (70 atoms, 60 k-points, spin-polarised): from 77 s (bands at 15 k-points) to 2.8 min (bands at 62 k-points) on 16 vCPUs (AMD EPYC), summing to 5.8 min.", "Together these used 5.1 vCPU-hours."]}}